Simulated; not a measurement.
{"material": "amorphous Ge₂₃Sb₂₂Sn₈Se₄₇", "family": "selector and phase-change alloys", "design": {"base": "Se", "second": "Sn", "second_percent": 8, "third": "Sb", "third_percent": 22, "fourth": "Ge", "fourth_percent": 23}, "nominal_atomic_percent": {"Ge": 23.0, "Sb": 22.0, "Se": 47.0, "Sn": 8.0}, "method": "A learned potential (a NEP) cooled 6 melts of about 100 atoms (starting temperature 1200 K) at 0.7 K/ps, under 0.3 GPa, and another, PET-MAD, annealed them. r²SCAN+rVV10 then relaxed each glass's atoms and volume at 0 K. The melts were cooled under a load, which was chosen to bring six trial glasses near their measured densities. So fast a quench leaves more disorder than a real glass has, and the composition may really crystallise or unmix. VASP then calculated the cells in r²SCAN+rVV10 at one k-point, without spin. A cell counts as relaxed if no force is over 0.15 eV/Å. A learned potential proposes how the ions follow a strain or a field, and directions in which it slides are pinned. That can leave one cell's modulus a fifth too high. The moduli are Voigt's averages, an upper bound. Neighbours are counted within 0.4 Å of the sum of their covalent radii but not across four-membered rings, and their means are over the atoms. The mean bond length averages each kind of bond's median. The formation energy is from the elements' crystals and molecules, whose runs had their own cutoff and k-meshes, with no correction. The electrons' responses are plain r²SCAN's. The spectrum is of independent electrons on a finer mesh, with the empty bands raised by HSE06's shift. Tauc's line is fitted where α is 100,000 to 400,000 per cm. The index is at 1550 nm, from that spectrum alone. The index leaves out the defects' absorption, below the Tauc gap or under 0.25 eV in r²SCAN. From that cut up to the foot of the range of Tauc's fit, or to 0.2 eV above the cut if that is higher, ε₂ is capped by a curve of Tauc's form, (1 − cut/E)², which is scaled to meet the spectrum there, so that ε₂ falls to zero with no step. That shape is a choice. The index's standard error holds the cut and the cap still. A nearly gapless cell's index can be a fifth from the others'.", "check_against_measurements": {"summary": "Against measurements on chalcogenide films and glasses, this method's mean error, and its root-mean-square error in a change, were: density 3% low and 4% (32 cases, and 1 with no value); Young's modulus 14% low and 20% (32 cases); index 7% high and 11% (18 cases); dielectric constant κ 4% high and 24% (8 cases, and 2 with no value); Tauc gap 22% low and 29% (27 cases). Over amorphous materials of all sorts, they were 1% high and 2% for 50 bond lengths, and 1% high and 13% for 53 coordination numbers. Between like materials the Tauc gap did no better than predicting no change. There were too few cases to judge dielectric constant κ. No formation energy or thermal conductivity was compared. The check didn't have the cap on the spectrum, so the errors with that are untested.", "properties": {"density": {"bar": "met", "least_change_taken_as_resolved": "10%"}, "Young's modulus": {"bar": "missed, with an error in a change of 20%, against a bar of 13% and 44% for predicting no change", "least_change_taken_as_resolved": "22%"}, "refractive index": {"bar": "missed, with an error in a change of 11%, against a bar of 3.5% and 22% for predicting no change", "least_change_taken_as_resolved": "13%"}, "mean bond length": {"bar": "missed, with an error in a change of 2.7% among films, against a bar of 2% and 22% for predicting no change", "least_change_taken_as_resolved": "4%"}, "mean coordination number": {"bar": "missed, with an error in a change of 13% (15% among films), against a bar of 10% and 69% for predicting no change", "least_change_taken_as_resolved": "17%"}}, "failed": {"Tauc gap, between like materials": "an error in a change of 29%, against a bar of 9% and 24% for predicting no change"}}, "density_g_per_cm3": {"mean": 5.184, "standard_error": 0.018, "cells": 6}, "youngs_modulus_gpa": null, "refractive_index": {"mean": 3.727, "standard_error": 0.033, "cells": 4}, "tauc_gap_ev": {"mean": 0.842, "standard_error": 0.015, "cells": 4}, "mean_coordination": {"mean": 2.893, "standard_error": 0.02, "cells": 6}, "mean_bond_length_angstrom": {"mean": 2.61, "standard_error": 0.005, "cells": 6}, "formation_energy_ev_per_atom": {"mean": -0.144, "standard_error": 0.002, "cells": 6}, "reuss_lower_bound_on_youngs_modulus_gpa": null, "neighbours": {"Ge": {"Ge": {"number": 0.551, "median_distance_angstrom": 2.522}, "Sb": {"number": 0.587, "median_distance_angstrom": 2.706}, "Se": {"number": 2.543, "median_distance_angstrom": 2.421}, "Sn": {"number": 0.043, "median_distance_angstrom": 2.813}}, "Sb": {"Ge": {"number": 0.614, "median_distance_angstrom": 2.706}, "Sb": {"number": 1.197, "median_distance_angstrom": 2.906}, "Se": {"number": 1.303, "median_distance_angstrom": 2.651}, "Sn": {"number": 0.106, "median_distance_angstrom": 3.015}}, "Se": {"Ge": {"number": 1.245, "median_distance_angstrom": 2.421}, "Sb": {"number": 0.61, "median_distance_angstrom": 2.651}, "Sn": {"number": 0.447, "median_distance_angstrom": 2.796}}, "Sn": {"Ge": {"number": 0.125, "median_distance_angstrom": 2.813}, "Sb": {"number": 0.292, "median_distance_angstrom": 3.015}, "Se": {"number": 2.625, "median_distance_angstrom": 2.796}, "Sn": {"number": 0.042, "median_distance_angstrom": 3.122}}}, "spectrum": {"note": "Near and below the gap it includes the defect states that so fast a quench leaves. There one cell's transition can dominate, and so coarse a mesh can exaggerate it.", "photon_energy_ev": [0.3, 0.8, 1.3, 1.8, 2.3, 2.8, 3.3, 3.8], "epsilon_2": [0.0, 2.079, 4.741, 7.6, 10.837, 12.476, 13.555, 13.523]}, "each_cells_hse06_gap_between_levels_at_gamma_ev": [0.766, 0.597, 0.525, 0.905], "hse06_shift_of_the_spectrum_ev": 0.322, "each_cells_refractive_index": [3.649, 3.717, 3.732, 3.808], "notes_on_the_results": {"why_null": "Values of youngs_modulus_gpa and reuss_lower_bound_on_youngs_modulus_gpa that aren't known to be sound are left out.", "remarks": ["Cell 2 gave no response to a field. Its gap in r²SCAN is under 0.25 eV on the spectrum's finer mesh, which is too narrow for a finite field, and its response is left out.", "Cell 3 gave no response to a field. Its ε∞ was very uneven or far too large, as a level in the gap can make it, and is left out.", "Cell 4 gave no response to a field. Its Born charges missed their sum rule by over 0.1 e an atom, as a stalled run's can, and it is left out.", "HSE06's highest filled and lowest empty levels at Γ may be a defect's.", "HSE06's shift is how much further apart it puts the six levels on each side of the gap, on average, than r²SCAN does.", "Tauc's line is fitted to the cells' mean r²SCAN spectrum of independent electrons, raised by HSE06's shift, where α is 100,000 to 400,000 cm⁻¹.", "The cells that have a spectrum have a mean density of 5.184 g/cm³.", "The index depends on the place and the shape of its cut. With a linear ramp from 0.2 eV below the cut to 0.2 eV above it, in place of the cap, it would be 3.940."]}, "run_times": ["melt and quench on a learned NEP in LAMMPS, and an anneal on PET-MAD-S 1.6, 6 runs (100 atoms): 709 to 2,722 s each on 4 vCPUs (AMD EPYC, Intel Xeon).", "r²SCAN+rVV10 relaxation in VASP, 6 runs (100 atoms): 642 to 1,626 s each on 16 vCPUs (AMD EPYC, Intel Xeon).", "r²SCAN response to a field in VASP, 4 runs (100 atoms): 1,612 to 3,175 s each on 16 vCPUs (AMD EPYC, Intel Xeon).", "r²SCAN+rVV10 force constants in VASP, 3 runs (100 atoms): 409 to 612 s each on 16 vCPUs (AMD EPYC).", "r²SCAN+rVV10 elastic constants in VASP, 6 runs (100 atoms): 861 to 1,594 s each on 16 vCPUs (AMD EPYC, Intel Xeon).", "HSE06 levels in VASP, 4 runs (100 atoms): 160 to 326 s each on 16 vCPUs (AMD EPYC).", "r²SCAN optical spectrum in VASP, 4 runs (100 atoms): 430 to 587 s each on 16 vCPUs (AMD EPYC, Intel Xeon)."]}